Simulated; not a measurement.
{"material": "amorphous Mg₇₀Ag₁₅Cu₁₅", "nominal_atomic_percent": {"Ag": 15.0, "Cu": 15.0, "Mg": 70.0}, "how_its_cells_were_made": "The learned potential PET-MAD-S 1.6 cooled 6 melts of about 100 atoms (starting temperature 1300 to 1400 K) at 14 to 16 K/ps, with its pressure corrected to DFT's, to 45% of their starting temperature, and then to 300 K in a few ps. VASP, in r²SCAN at one k-point, without spin, then relaxed each glass's atoms and volume at 0 K. So fast a quench leaves more disorder than a real glass has, and the composition may really crystallise or unmix.", "cell": "Number 6 of 6. One cell's values scatter about the glass's.", "atoms_in_the_cell": {"Ag": 15, "Cu": 15, "Mg": 70}, "structure": {"method": "A learned potential's quench, relaxed in r²SCAN by VASP.", "cubic_cell_side_angstrom": 12.426, "positions_angstrom": {"Ag": [[3.34, 9.31, 5.4], [4.12, 1.39, 6.23], [9.23, 3.58, 0.74], [8.41, 8.05, 5.76], [1.78, 6.92, 1.26], [5.4, 11.52, 8.83], [11.34, 7.69, 5.07], [11.63, 8.71, 10.02], [5.32, 9.47, 0.84], [9.3, 1.14, 11.68], [2.59, 4.9, 3.02], [10.14, 8.77, 0.59], [4.3, 3.09, 10.75], [10.18, 1.07, 7.5], [0.58, 10.23, 4.26]], "Cu": [[5.88, 2.3, 1.84], [7.81, 11.38, 3.09], [1.1, 12.36, 11.65], [5.36, 4.49, 3.19], [5.0, 6.0, 7.3], [0.66, 4.65, 9.49], [6.93, 5.1, 1.31], [4.18, 6.81, 9.43], [2.81, 7.04, 7.0], [8.92, 5.24, 8.33], [1.67, 1.37, 5.37], [7.3, 5.68, 6.49], [11.06, 6.01, 9.51], [12.04, 0.45, 3.85], [7.7, 10.58, 5.28]], "Mg": [[3.76, 9.2, 8.43], [3.46, 8.1, 11.65], [7.62, 0.24, 7.08], [8.92, 8.83, 3.17], [5.76, 8.23, 6.26], [9.78, 5.5, 5.47], [4.26, 6.29, 4.81], [8.23, 1.1, 1.72], [2.66, 11.68, 7.17], [6.0, 9.44, 10.61], [4.2, 4.07, 0.91], [0.26, 5.89, 6.99], [3.16, 1.34, 0.65], [2.34, 4.03, 5.61], [12.02, 8.27, 2.46], [11.74, 2.63, 5.56], [12.34, 12.17, 6.42], [4.69, 6.86, 1.89], [0.73, 9.11, 6.94], [0.76, 9.34, 12.32], [1.63, 7.41, 4.49], [7.96, 10.72, 0.5], [10.57, 10.78, 8.48], [3.36, 10.98, 12.05], [11.04, 3.7, 8.17], [6.36, 4.45, 8.92], [8.44, 3.1, 6.51], [10.5, 11.25, 2.35], [8.14, 11.88, 9.95], [5.49, 1.78, 8.58], [11.64, 0.96, 9.84], [5.8, 0.43, 11.55], [0.51, 4.38, 1.04], [3.15, 0.51, 9.89], [5.29, 11.19, 6.03], [3.93, 2.32, 3.6], [1.09, 10.69, 9.61], [2.9, 11.86, 4.15], [7.47, 7.69, 0.72], [1.47, 2.65, 11.0], [9.46, 0.62, 4.68], [11.81, 6.7, 11.95], [2.87, 9.33, 2.39], [11.04, 3.78, 11.13], [5.64, 5.99, 11.44], [10.91, 11.11, 11.63], [5.84, 9.41, 3.54], [1.38, 2.18, 7.9], [7.0, 7.17, 8.79], [8.98, 8.76, 10.5], [1.02, 11.73, 1.82], [2.5, 5.4, 11.35], [8.62, 2.51, 9.44], [6.49, 1.03, 4.39], [5.32, 12.03, 2.01], [7.11, 6.43, 3.81], [11.73, 1.4, 0.62], [8.74, 5.66, 11.12], [9.74, 5.99, 1.95], [3.18, 4.54, 8.51], [5.55, 3.76, 5.87], [10.18, 7.7, 7.75], [10.63, 2.88, 2.93], [6.88, 3.16, 11.87], [10.35, 10.21, 5.46], [7.67, 9.86, 7.87], [12.28, 5.26, 3.82], [1.14, 2.35, 3.02], [1.43, 7.29, 9.38], [7.81, 3.61, 3.45]]}}, "density": {"method": "The volume that VASP's r²SCAN gave after the learned potential's quench.", "known_error": "Against 31 measured amorphous metals it was 3% high on average, and its root-mean-square error in a change was 9%.", "g_per_cm3": 3.7}, "resistivity": {"method": "Calculated by the Kubo–Greenwood formula, in r²SCAN without spin, by our plane-wave PAW DFT code, at 500 eV on a shifted 3×3×3 mesh. The formula's delta function is broadened to a half-width of 0.1 eV at 1/e of its height. The conductivity is averaged over the axes. The structure is VASP's relaxed one, with no thermal motion, so the temperature enters only by the Fermi function. Spin–orbit coupling, localisation beyond the cell, and a real sample's impurities, voids and surfaces are left out.", "known_error": "It narrowly missed our bar on 93 measured amorphous metals with under 40% of Mn, Fe and Co. It was about 10% low on average, and the root-mean-square error of the logarithm was 26% (32% among films), against 53% for one constant. By a split made afterwards, the 71 that are based on transition metals give 21% against 28%, with 83% of clearly different pairs in the right order, where our bar is 85%. All ten that measure over 300 µΩ cm came out at 0.4 to 0.7 of that. Only one of the 93 held nitrogen, and none was a boride or phosphide of an early transition metal.", "cautions": ["Some of these results are doubtful; see the notes after them."], "at_300_k_microohm_cm": 65.0, "at_other_broadenings_microohm_cm": {"0.05 eV": 90.1, "0.2 eV": 73.8, "0.4 eV": 81.4}, "notes_on_the_results": {"cautions": ["In this cell, the program found no broadening at which the conductivity is level at 300 K.", "Halving or doubling the broadening changes it by over a fifth, so it isn't converged.", "Among the 16 checked alloys that were calculated at under 100 µΩ cm, one constant did nearly as well as this method (27% against 24%), and so good a conductor can need a larger cell."]}}, "density_of_states": {"method": "Our sums over the same levels, in r²SCAN without spin, by our plane-wave PAW DFT code, each broadened by exp(−x²/s²) with s = 0.15 eV, and counting both spins.", "known_error": "It wasn't checked against measurements. A measured Sommerfeld coefficient is larger than the bare one, by the electrons' coupling to vibrations and spins.", "at_the_fermi_level_per_ev_and_atom": 0.25}, "run_times": ["r²SCAN ground state and Kubo–Greenwood sums in our DFT code (100 atoms): 218 s on 16 vCPUs (AMD EPYC)."]}